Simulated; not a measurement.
{"formula": "MnTa2F12", "space_group": "P-1", "property": "electric field gradients and quadrupole couplings", "method": {"name": "r²SCAN+U+rVV10 (U = 1.7 eV on Mn)", "program": "dft", "known_error": "In our tests on 74 crystals, none a known magnet or with a U, 83 quadrupole couplings lay typically 10% from the measured ones, but small ones can be far off, and in four salts with nearly degenerate d orbitals Fe's Mössbauer splittings were mostly 1.6 to 3 times too large."}, "notes": ["The gradients are for atoms at rest. Vzz is the tensor's principal value of largest size. A coupling is the size of eQVzz/h, for the isotope's tabulated quadrupole moment Q (Stone, IAEA, INDC(NDS)-0833, 2021). A site's number counts its element's sites in the structure's order.", "Spin–orbit coupling is left out, which can move the gradients at and beside Ta. In our tests it moved some heavy elements' by next to nothing, and Bi's in Bi₂Se₃ by over half.", "The gradients are those of the magnetic state, whose order, uneven filling of the orbitals or slight distortion can give a site a gradient or an asymmetry that the structure's symmetry forbids. Where it makes a site's atoms differ, the largest is given. An NQR line leaves out the hyperfine field of that order, which would split it.", "The remaining notes are on the crystal's structure and ground state.", "In our tests on five chlorides and bromides, the gap in r²SCAN with a U was up to 1.5 eV too narrow. We have tested no fluoride, whose gap may be several eV too narrow.", "With spin–orbit coupling a gap in r²SCAN+U+rVV10 is usually too narrow, so it needn't be nearer the real one than the gap without.", "r²SCAN+U+rVV10 can choose the wrong magnetic order, or give one to a crystal that really has none."], "caution": "The crystal's structure or ground state is in some doubt; see the notes after the results.", "values": {"sites": {"Mn": {"Vzz_1e21_V_per_m2": -1.0, "asymmetry": 0.77, "Vzz_axis": "at 30° to its shortest bond (to F)", "isotope": "55Mn", "quadrupole_coupling_size_MHz": 7.98, "highest_NQR_line_MHz": 2.19}, "Ta": {"Vzz_1e21_V_per_m2": 5.7, "asymmetry": 0.31, "isotope": "181Ta", "quadrupole_coupling_size_MHz": 437, "highest_NQR_line_MHz": 92.7}, "F1": {"Vzz_1e21_V_per_m2": 3.1, "asymmetry": 0.08}, "F2": {"Vzz_1e21_V_per_m2": 7.44, "asymmetry": 0.15}, "F3": {"Vzz_1e21_V_per_m2": 7.45, "asymmetry": 0.18}, "F4": {"Vzz_1e21_V_per_m2": 7.6, "asymmetry": 0.25}, "F5": {"Vzz_1e21_V_per_m2": 3.75, "asymmetry": 0.13}, "F6": {"Vzz_1e21_V_per_m2": 3.57, "asymmetry": 0.15}}}, "structure": {"cell": {"a": 4.993, "b": 5.465, "c": 8.732, "alpha": 74.54, "beta": 90.04, "gamma": 63.54}, "sites": [["Mn", "1a", 0, 0, 0], ["Ta", "2i", 0.2586, 0.5183, 0.7255], ["F", "2i", 0.0293, 0.2617, 0.4534], ["F", "2i", 0.0031, 0.7339, 0.8635], ["F", "2i", 0.0648, 0.2718, 0.7965], ["F", "2i", 0.466, 0.7351, 0.0704], ["F", "2i", 0.4478, 0.7472, 0.7086], ["F", "2i", 0.4662, 0.7323, 0.3723]], "relaxed_in": "r²SCAN+U+rVV10 (U = 1.7 eV on Mn)", "starting_structure": "a guess, made by putting other elements into another crystal's structure, and relaxing or resizing it with learned potentials"}, "ground_state": {"method": "r²SCAN+U+rVV10", "program": "dft", "energy_above_hull_meV_per_atom": 0, "magnetic_order": "ferromagnetic", "kind_of_order_is_decided_in_this_method": false}, "notes_on_the_results": {"notes": ["By Löwdin's projections, Mn's d orbitals hold 5.16 electrons, and dxy + dx²−y² − (dxz + dyz)/2 − dz² is −0.01, with z along the axis of Vzz. These counts move charge from anions to cations, so they compare only between sites with like neighbours, and to about 0.03 electron. A positive imbalance makes Vzz more positive, but uneven p orbitals, which aren't counted, often outweigh it.", "The remaining notes are on the crystal's structure and ground state.", "The magnetic order is undecided, since the lowest states are too close to rank with confidence."]}, "run_times": {"this_property": ["r²SCAN+U+rVV10 single point with electric field gradients (15 atoms, 240 k-points, spin-polarised): 37 s on 16 vCPUs (AMD EPYC).", "r²SCAN+U+rVV10 single point (15 atoms, 240 k-points, spin-polarised): 46 s on 16 vCPUs (AMD EPYC).", "Together these used 22 vCPU-minutes."]}}